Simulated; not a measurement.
{"material": "amorphous Ge₂₁Te₅₈Se₂₁", "family": "selector and phase-change alloys", "design": {"base": "Te", "second": "Se", "second_percent": 21, "third": "Ge", "third_percent": 21, "fourth": null, "fourth_percent": 0}, "nominal_atomic_percent": {"Ge": 21.0, "Se": 21.0, "Te": 58.0}, "method": "One cell of this glass, which learned potentials quenched from the melt and DFT then relaxed. One cell's values scatter about the glass's. The melts were cooled under a load, which was chosen to bring six trial glasses near their measured densities. So fast a quench leaves more disorder than a real glass has, and the composition may really crystallise or unmix. VASP then calculated the cells in r²SCAN+rVV10 at one k-point, without spin. A cell counts as relaxed if no force is over 0.15 eV/Å. A learned potential proposes how the ions follow a strain or a field, and directions in which it slides are pinned. That can leave one cell's modulus a fifth too high. The moduli are Voigt's averages, an upper bound. Neighbours are counted within 0.4 Å of the sum of their covalent radii but not across four-membered rings, and their means are over the atoms. The mean bond length averages each kind of bond's median. The formation energy is from the elements' crystals and molecules, whose runs had their own cutoff and k-meshes, with no correction. The electrons' responses are plain r²SCAN's. The spectrum is of independent electrons on a finer mesh, with the empty bands raised by HSE06's shift. Tauc's line is fitted where α is 100,000 to 400,000 per cm. The index is at 1550 nm, from that spectrum alone. The index leaves out the defects' absorption, below the Tauc gap or under 0.25 eV in r²SCAN. A nearly gapless cell's index can be a fifth from the others'.", "check_against_measurements": {"summary": "Against measurements on chalcogenide films and glasses, this method's mean error, and its root-mean-square error in a change, were: density 3% low and 4% (32 cases, and 1 with no value); Young's modulus 14% low and 20% (32 cases); index 7% high and 11% (18 cases); dielectric constant κ 4% high and 24% (8 cases, and 2 with no value); Tauc gap 22% low and 29% (27 cases). Over amorphous materials of all sorts, they were 1% high and 2% for 50 bond lengths, and 1% high and 13% for 53 coordination numbers. Between like materials the Tauc gap did no better than predicting no change. There were too few cases to judge dielectric constant κ. No formation energy or thermal conductivity was compared.", "properties": {"density": {"bar": "met", "least_change_taken_as_resolved": "10%"}, "Young's modulus": {"bar": "missed, with an error in a change of 20%, against a bar of 13% and 44% for predicting no change", "least_change_taken_as_resolved": "22%"}, "refractive index": {"bar": "missed, with an error in a change of 11%, against a bar of 3.5% and 22% for predicting no change", "least_change_taken_as_resolved": "13%"}, "mean bond length": {"bar": "missed, with an error in a change of 2.7% among films, against a bar of 2% and 22% for predicting no change", "least_change_taken_as_resolved": "4%"}, "mean coordination number": {"bar": "missed, with an error in a change of 13% (15% among films), against a bar of 10% and 69% for predicting no change", "least_change_taken_as_resolved": "17%"}}, "failed": {"Tauc gap, between like materials": "an error in a change of 29%, against a bar of 9% and 24% for predicting no change"}}, "atoms_in_the_cell": {"Ge": 21, "Se": 21, "Te": 58}, "density_g_per_cm3": 5.182, "youngs_modulus_gpa": 18.792, "mean_coordination": 2.54, "mean_bond_length_angstrom": 2.616, "formation_energy_ev_per_atom": -0.005, "refractive_index": 4.01, "tauc_gap_ev": 0.627, "bulk_modulus_gpa": 15.483, "shear_modulus_gpa": 7.24, "hse06_gap_between_levels_at_gamma_ev": 0.368, "failures": ["It gave no response to a field. Its gap in r²SCAN is under 0.25 eV, which is too narrow for a finite field."], "structure_from_the_learned_potential": {"cubic_cell_side_angstrom": 14.962, "positions_angstrom": {"Ge": [[1.471, 1.84, 2.116], [1.594, 4.823, 3.935], [2.482, 10.918, 12.982], [4.869, 2.825, 7.448], [13.049, 10.951, 8.786], [14.103, 4.381, 10.256], [6.379, 3.425, 12.899], [12.186, 8.767, 11.672], [2.796, 14.769, 7.749], [6.614, 5.555, 5.974], [11.656, 7.05, 1.559], [1.666, 13.686, 0.213], [9.355, 9.314, 13.937], [10.017, 6.067, 6.31], [1.919, 5.177, 7.9], [12.111, 8.25, 4.358], [0.056, 2.96, 13.86], [14.874, 7.818, 9.506], [13.518, 11.67, 4.841], [11.412, 12.348, 11.686], [13.02, 5.854, 13.614]], "Se": [[4.298, 5.104, 7.795], [13.695, 12.27, 10.634], [12.181, 12.147, 6.826], [0.117, 2.97, 3.725], [6.794, 3.068, 6.08], [1.993, 3.273, 0.275], [14.17, 9.428, 4.333], [13.227, 6.191, 8.979], [2.087, 6.924, 9.53], [3.203, 0.427, 9.982], [8.407, 9.304, 11.629], [11.634, 10.309, 13.414], [11.261, 9.542, 9.607], [11.266, 8.112, 6.569], [13.457, 7.659, 0.094], [12.718, 6.115, 3.496], [2.87, 1.883, 6.536], [11.283, 6.588, 12.144], [0.094, 0.032, 1.442], [1.005, 6.07, 5.899], [14.562, 8.644, 11.733]], "Te": [[6.671, 11.927, 3.849], [8.331, 14.744, 7.8], [2.613, 14.927, 13.094], [4.454, 12.938, 6.934], [9.981, 5.258, 0.732], [2.913, 10.184, 4.934], [1.95, 10.55, 2.4], [7.494, 0.257, 2.049], [12.563, 3.571, 14.768], [5.448, 6.731, 10.895], [3.685, 1.154, 3.327], [10.521, 9.164, 2.519], [4.771, 12.15, 13.489], [0.325, 11.638, 14.314], [7.754, 6.74, 14.693], [4.057, 4.166, 3.26], [7.786, 8.917, 7.166], [11.591, 4.004, 6.543], [6.284, 0.83, 12.887], [0.867, 12.923, 5.013], [5.081, 11.878, 10.676], [8.127, 11.777, 11.075], [8.248, 6.171, 8.326], [8.338, 11.534, 0.058], [2.789, 8.423, 13.802], [9.162, 11.709, 5.013], [8.626, 5.986, 4.177], [12.184, 0.102, 3.208], [6.269, 4.401, 0.357], [5.111, 0.902, 0.643], [12.584, 1.09, 8.834], [0.344, 13.92, 7.558], [8.273, 3.277, 9.25], [0.059, 9.658, 7.768], [0.867, 3.026, 8.902], [5.453, 8.478, 13.094], [9.577, 0.264, 13.167], [5.551, 1.466, 9.566], [1.175, 6.799, 2.278], [12.183, 2.8, 11.002], [3.93, 6.999, 2.21], [3.642, 12.668, 1.624], [10.621, 14.351, 9.649], [0.134, 0.866, 12.307], [4.244, 4.473, 11.752], [4.675, 7.979, 4.919], [8.633, 4.165, 11.826], [10.089, 0.013, 5.157], [8.401, 11.79, 7.815], [0.395, 5.277, 12.477], [2.245, 11.219, 10.455], [5.124, 8.941, 7.69], [10.054, 2.767, 4.602], [6.829, 9.999, 1.831], [9.258, 1.684, 0.542], [12.261, 12.408, 2.673], [12.074, 14.072, 13.664], [6.179, 14.641, 5.725]]}}, "structure_relaxed_by_dft": {"cubic_cell_side_angstrom": 15.025, "positions_angstrom": {"Ge": [[1.302, 1.813, 2.015], [1.514, 4.754, 3.939], [2.579, 10.966, 13.06], [4.97, 2.896, 7.434], [13.055, 11.032, 8.884], [14.223, 4.444, 10.277], [6.406, 3.456, 12.955], [12.305, 8.795, 11.699], [2.87, 14.896, 7.701], [6.669, 5.64, 5.909], [11.684, 7.117, 1.516], [1.438, 13.782, 0.046], [9.571, 9.246, 14.104], [10.149, 6.068, 6.474], [2.005, 5.183, 7.928], [12.209, 8.195, 4.386], [0.07, 3.039, 13.816], [15.007, 7.906, 9.492], [13.63, 11.518, 5.003], [11.079, 12.353, 11.687], [13.101, 5.961, 13.645]], "Se": [[4.394, 5.161, 7.885], [13.347, 12.527, 10.671], [12.118, 11.934, 6.843], [15.004, 2.939, 3.671], [6.826, 3.179, 5.997], [1.981, 3.257, 0.208], [14.321, 9.27, 4.526], [13.349, 6.272, 8.986], [2.155, 7.001, 9.497], [3.468, 0.342, 9.942], [8.547, 9.164, 11.819], [11.716, 10.399, 13.372], [11.396, 9.46, 9.609], [11.315, 8.156, 6.58], [13.454, 7.808, 0.046], [12.77, 6.085, 3.409], [2.99, 1.962, 6.509], [11.341, 6.644, 12.164], [14.858, 0.085, 1.244], [1.028, 6.016, 5.928], [14.69, 8.73, 11.732]], "Te": [[6.448, 11.875, 3.586], [8.214, 14.879, 7.645], [2.412, 15.024, 13.002], [4.455, 13.107, 6.678], [10.053, 5.265, 0.713], [2.998, 10.181, 4.866], [1.678, 10.634, 2.496], [7.378, 14.879, 1.75], [12.728, 3.693, 14.854], [5.423, 6.862, 10.99], [3.429, 1.124, 3.34], [10.584, 9.196, 2.612], [4.724, 12.28, 13.876], [0.252, 11.675, 14.12], [7.798, 6.72, 14.845], [3.929, 4.081, 3.121], [7.834, 8.965, 6.637], [11.961, 4.215, 6.692], [5.999, 0.913, 12.927], [0.818, 12.947, 5.075], [5.414, 12.234, 10.985], [8.371, 11.562, 11.043], [8.246, 6.328, 8.326], [8.607, 11.484, 0.189], [2.794, 8.537, 13.99], [9.014, 11.974, 4.715], [8.908, 5.719, 4.261], [12.49, 14.96, 3.704], [6.385, 4.32, 0.399], [5.066, 1.025, 0.646], [12.271, 1.128, 9.035], [0.357, 14.184, 7.572], [8.467, 3.496, 9.29], [0.247, 9.993, 8.048], [0.975, 3.049, 9.028], [5.454, 8.43, 13.287], [9.946, 0.872, 13.333], [5.77, 1.534, 9.56], [1.01, 6.72, 2.318], [12.288, 2.938, 11.191], [3.78, 6.922, 2.08], [3.379, 12.722, 1.543], [10.106, 14.919, 10.187], [14.968, 0.939, 12.232], [4.34, 4.476, 11.746], [4.573, 7.812, 4.781], [8.793, 4.01, 11.97], [10.861, 0.122, 6.025], [8.396, 11.722, 7.406], [0.41, 5.394, 12.497], [2.903, 11.104, 10.451], [5.222, 8.926, 7.49], [10.436, 2.701, 4.945], [6.798, 9.892, 1.714], [9.44, 1.49, 1.006], [12.219, 12.344, 2.938], [11.43, 13.628, 13.987], [6.235, 14.807, 5.521]]}}, "run_times": ["melt and quench on a learned NEP in LAMMPS, and an anneal on PET-MAD-S 1.6, 6 runs (100 atoms): 819 to 1,059 s each on 4 vCPUs (AMD EPYC).", "r²SCAN+rVV10 relaxation in VASP, 6 runs (100 atoms): 660 to 1,915 s each on 16 vCPUs (AMD EPYC, Intel Xeon).", "r²SCAN response to a field in VASP, with no result, 2 runs: 110 to 122 s each on 16 vCPUs (AMD EPYC, Intel Xeon).", "r²SCAN+rVV10 elastic constants in VASP, 6 runs (100 atoms): 901 to 1,395 s each on 16 vCPUs (AMD EPYC).", "HSE06 levels in VASP, 4 runs (100 atoms): 166 to 442 s each on 16 vCPUs (AMD EPYC).", "r²SCAN optical spectrum in VASP, 4 runs (100 atoms): 560 to 741 s each on 16 vCPUs (AMD EPYC, Intel Xeon).", "r²SCAN response to a field in VASP, 2 runs (100 atoms): 3,575 to 4,802 s each on 16 vCPUs (AMD EPYC).", "r²SCAN+rVV10 force constants in VASP, 2 runs (100 atoms): 562 to 774 s each on 16 vCPUs (AMD EPYC, Intel Xeon)."]}